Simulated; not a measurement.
{"formula": "AlAs", "space_group": "P6_3mc", "property": "point defect", "of": {"defect": "Si on Al's site"}, "method": {"name": "r²SCAN supercell at one k-point, searched from several starting structures in PBEsol, corrected for its size, and set against HSE06's band edges", "program": "VASP 6.6.1, with our DFT code for the band edges and the permittivity, and pydefect 0.10.1 for the correction"}, "notes": ["Charges from +1 to −3 were calculated, in a supercell of 48 atoms whose images lie 10.4 Å apart. There, at one mean-value k-point, away from Γ, VASP relaxed 21 defect structures with PBEsol, and then, with r²SCAN, the best at each charge that the defect held. A relaxation stops, often at its first step in the second functional, once it is predicted to gain under 4 meV more in the first or 8 meV in the second, and that gain is counted. One that runs out of steps may have up to 50 meV left. The size correction (after Kumagai and Oba) uses a static permittivity of 10.0 to 10.7 by axis.", "The remaining notes are on the crystal's structure and ground state.", "The gap in r²SCAN is typically 20 to 30% too narrow, by our tests."], "caution": "Some of these results are doubtful; see the notes after them.", "values": {"host_band_gap_eV": 2.39, "stable_charges": [1, 0, -1], "transition_levels": [{"charges": "+1/0", "above_valence_band_eV": 2.04, "below_conduction_band_eV": 0.35}, {"charges": "0/-1", "above_valence_band_eV": 2.07, "below_conduction_band_eV": 0.32}], "formation_energy_with_fermi_level_at_valence_band_top_eV": {"+1": -0.6, "0": 1.44, "-1": 3.51, "-2": 6.47}, "formation_energy_with_fermi_level_in_mid_gap_eV": 0.59, "growth_for_these_energies": {"favours_the_defect": "most", "chemical_potentials_from_elements_at_0_K_eV": {"Si": -0.16, "Al": -1.15}, "in_equilibrium_with": ["solid SiAs (structure by analogy)"]}, "unpaired_electrons": {"+1": 0, "0": 1, "-1": 0}, "capture_of_a_carrier": {"charge_before": 0, "captures": "hole", "zero_phonon_line_eV": 2.04, "relaxation_energy_eV": 0.15, "mean_phonon_energy_meV": 33, "huang_rhys_factor": 4.6, "classical_barrier_to_nonradiative_capture_eV": 5.83, "emission_peak_if_radiative_eV": 1.89, "emission_width_at_300_K_eV": 0.22}}, "measured": ["Measured on AlAs (F-43m): defect level below the conduction band 70 meV (for Si, donor, approximate value, photoluminescence and cathodoluminescence).", "Measured on AlAs (F-43m): defect level below the conduction band 0.07 eV (for Si, donor, approximate).", "Measured on AlAs (F-43m): defect level below the conduction band 0.07 eV (for Si, donor)."], "structure": {"cell": {"a": 4.007, "c": 6.586}, "sites": [["Al", "2b", "1/3", "2/3", 0], ["As", "2b", "1/3", "2/3", 0.3744]], "relaxed_in": "r²SCAN", "starting_structure": "a calculated one from the Alexandria database"}, "ground_state": {"method": "r²SCAN", "program": "our DFT code", "energy_above_hull_meV_per_atom": 6, "magnetic_order": "none"}, "notes_on_the_results": {"notes": ["Aligned by the mean electrostatic potential, HSE06's valence-band top lies 0.22 eV below r²SCAN's, and its conduction-band bottom 0.05 eV above r²SCAN's, whose gap is 2.12 eV with the supercell's settings. Unless it is said below, a deep level stays put while those edges move, so its depth changes by that edge's shift.", "At a charge of +1, it has 4 As at 2.40 Å, where Al had 4 As at 2.46 Å. At a charge of 0, with one unpaired electron and 35% of the atoms' spin on one Si, it has 4 As at 2.45 Å, where Al had 4 As at 2.46 Å. At a charge of −1, it has 3 As at 2.42 Å and 2 Al at 2.86 to 2.93 Å, where Al had 4 As at 2.46 Å (of which 1 As is now 3.78 Å away), and lies 1.5 Å off the site.", "At a charge of 0 the defect can capture a hole from the valence-band top, which frees 2.04 eV. The atoms then move, by 1.4 amu^½ Å in mass-weighted distance, and give 0.15 eV to phonons, so the emission peaks at 1.89 eV. Of that relaxation, 0.04 eV is the correction for the cell's size, mostly for the ions' polarisation beyond it. The motion and its forces are only those within the cell. By the forces that set off that motion, the phonons' mean energy is 33 meV, and so the Huang–Rhys factor is 4.6. That makes the band 0.17 eV wide at half its height in the cold, and 0.22 eV at 300 K. The two states' parabolas cross 5.8 eV up, which is the classical barrier to capture without light. Any error in HSE06's gap passes into these energies. Stiff modes rule the phonons' mean energy, so the Huang–Rhys factor is a lower bound. In our tests in GaN, this method's emission peaks were 0.15 to 0.9 eV too low.", "With the Fermi level at the valence-band top, the formation energy is 9.62 eV at a charge of −3. By these runs that charge is never stable, and in a larger cell the defect may not keep it.", "With the Fermi level less than 0.60 eV above the valence-band top its energy is below zero, so it would form until it had pushed the Fermi level back.", "At a charge of −2, where it isn't stable, the last carriers may be the band's own, which only so small a cell holds near the defect. The charge 0 is stable by only 0.02 eV, which is within this method's error, so it may not be stable at all. Only the nearest neighbours are listed, so longer bonds may be left out.", "The remaining notes are on the crystal's structure and ground state.", "The crystal lies 6 meV per atom above another structure of this formula, a measured one (COD 1540257) in space group F-43m."], "on_the_method": {"known_error": "Twenty donors' levels were 0.15 eV from measured ones on average, but the seven deeper than 0.1 eV were 0.4 off and the worst 1.4; formation energies were 0.5 eV off for Schottky and Frenkel pairs, nearly all in halides, and a like calculation of neutral oxygen vacancies was 0.8 eV off."}}, "run_times": {"this_property": ["Our DFT code, r²SCAN single point (4 atoms, 144 k-points): 5 s on 4 vCPUs (Intel Xeon).", "Our DFT code, HSE06 single point with band energies (4 atoms, 144 k-points, bands at 1 k-point): 11 s on 16 vCPUs (Intel Xeon).", "Our DFT code, r²SCAN single point with band energies (4 atoms, 245 k-points, bands at 4 k-points): 6 s on 4 vCPUs (Intel Xeon).", "Our DFT code, r²SCAN DFPT Γ-point phonons, permittivity and Born charges with their ground state (4 atoms, 196 k-points, 600-point k-mesh for the density and further k-points of its own for the field's response): 38 s on 4 vCPUs (AMD EPYC).", "pydefect, finite-size charge corrections, 24 runs: 2 to 5 s each on 4 vCPUs, summing to 75 s.", "Its runs, timed or not, include those on the perfect crystal, and any on an element, but not those behind its hull of competing phases."]}}